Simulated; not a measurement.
{"formula": "CdAl2GeO6", "space_group": "C2/c", "property": "refractive index and optical absorption", "method": {"name": "r²SCAN by independent particles, moved to HSE06's gap, without excitons, local fields, phonons or spin–orbit coupling", "program": "dft", "known_error": "In our tests on 54 crystals with direct gaps over 1.2 eV, it missed the refractive index measured below the gap by 3% on average, while Abbe numbers were about a quarter too high, and absorption near the edge was often only half the measured."}, "notes": ["The remaining notes are on the crystal's structure and ground state.", "The gap in r²SCAN is typically 20 to 30% too narrow, by our tests."], "values": {"refractive_index_at_long_wavelengths": 1.74, "electronic_permittivity": 3.02, "refractive_index_at_589_nm": 1.76, "refractive_index_at_589_nm_by_polarisation": {"at 5° from a": 1.73, "along b": 1.75, "nearly perpendicular to the ab plane": 1.8}, "birefringence_at_long_wavelengths": 0.071, "birefringence_at_589_nm": 0.072, "abbe_number": 43, "onset_of_direct_absorption_at_1_per_μm_eV": 4.12, "onset_above_band_gap_eV": 0.07, "onset_of_direct_absorption_at_10_per_μm_eV": 5.79, "direct_absorption_at_589_nm_per_μm": 0, "efficiency_of_an_ideal_solar_cell_0.5_μm_thick_by_direct_absorption_percent": 0.0}, "structure": {"cell": {"a": 8.736, "b": 10.556, "c": 5.787, "beta": 115.53}, "sites": [["Cd", "4e", 0, 0.1068, 0.25], ["Al", "8f", 0.1299, 0.4245, 0.1701], ["Ge", "4e", 0, 0.8076, 0.25], ["O", "8f", 0.1007, 0.2631, 0.0501], ["O", "8f", 0.1184, 0.446, 0.4676], ["O", "8f", 0.1325, 0.0844, 0.6856]], "relaxed_in": "r²SCAN", "starting_structure": "a calculated one from the Alexandria database"}, "ground_state": {"method": "r²SCAN", "program": "dft", "energy_above_hull_meV_per_atom": 82, "magnetic_order": "none"}, "notes_on_the_results": {"notes": ["Every transition is moved up by 1.10 eV, which makes the least direct gap 4.05 eV, as in HSE06. That is also its band gap.", "The transition across r²SCAN's least direct gap, at Γ, is allowed: its Kane energy 2|p|²/m is 1.23 eV, as a mean over polarisations.", "Some polarisation reaches 1 per μm at 4.06 eV, and at 5.08 eV all of them do, a spread of 1.02 eV. The first polarisation lies perpendicular to the bc plane and the last along b, 90° apart.", "Up to 11 eV, the mean ε₂, smoothed by 0.1 eV, has a peak of 2.7 at 10.5 eV.", "The onsets share the error of HSE06's gap. In our tests on crystals other than halides to which it gave 4 to 6 eV, HSE06 missed 14 measured band gaps by 0.4 eV on average, nearly always too narrow, and 28 edges of absorption by as much, either way."]}, "run_times": {"this_property": ["HSE06 single point with band energies (20 atoms, 36 k-points, bands at 5 k-points): 25 s on 16 vCPUs (Intel Xeon).", "r²SCAN single point with independent-particle optics (20 atoms, 80 k-points, 131 bands, k·p interpolation between the k-points): 2.1 min on 4 vCPUs (Intel Xeon).", "r²SCAN single point with independent-particle optics (20 atoms, 80 k-points, 1 k-point for the optics, 31 empty bands): 33 s on 4 vCPUs (Intel Xeon).", "Together these used 17 vCPU-minutes."]}}